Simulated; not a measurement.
{"formula": "Rb3Na2CeF9", "space_group": "P-3m1", "property": "relaxed structure and formation energy", "method": {"name": "r²SCAN", "program": "dft", "known_error": "On oxides and halides in our tests, it missed measured formation enthalpies by 0.07 eV per atom and volumes by 1% on average. Its competing phases and elements may have used any of our builds. Put on one zero, their energies agreed within 0.13 meV per atom in nine of ten, but about one magnetic run in fifty ended in another state."}, "notes": ["A learned potential took the relaxation's first steps, and DFT finished it. No distortion of lower symmetry was looked for, except any that an order of spins or orbitals brings, so the crystal may be unstable against one.", "The hull is built from a list of measured and predicted phases of these elements, in the same method. Most of those were relaxed by a learned potential and then loosely by DFT, which in a few left the potential's cell as it was.", "A label such as Rb1 counts that element's sites, in the structure's order.", "The formation energy is relative to bcc Rb, bcc Na, fcc Ce and F₂ molecules.", "Our list of phases has no other structure of this formula, so none was compared.", "The gap of a halide in r²SCAN is typically 25 to 35% too narrow, by our tests."], "values": {"formation_energy_eV_per_atom": -3.3, "energy_above_hull_meV_per_atom": 57, "cohesive_energy_eV_per_atom": 4.39, "band_gap_eV": 1.32, "gap_is_direct": true, "least_direct_gap_eV": 1.32, "density_g_per_cm3": 3.8, "volume_Å3_per_atom": 17.87, "magnetic_order": "none", "dimensions_of_bonding": 3, "is_polar": false, "nearest_neighbours_Å": {"Ce–F": 2.16, "Na–F": 2.2, "Rb–F": 2.7}, "neighbours": {"Rb1": "12 F (6 at 3.10 and 6 at 3.23 Å) [RbF₁₂ cuboctahedron]", "Rb2": "9 F (3 at 2.70 and 6 at 3.18 Å) [3 more F at 3.77 Å]", "Na": "6 F (3 at 2.20 and 3 at 2.35 Å) [NaF₆ octahedron, angles 86 to 92°]", "Ce": "6 F at 2.16 Å [CeF₆ octahedron]", "F1": "2 Na at 2.20 Å (180° apart) and 4 Rb (2 at 2.70 and 2 at 3.10 Å)", "F2": "1 Ce at 2.16 Å, 1 Na at 2.35 Å and 3 Rb (2 at 3.18 and 1 at 3.23 Å)"}, "shortest_distances_of_other_pairs_Å": {"Rb–Na": 3.3}, "lowest_mixture_of_other_formulas": [{"formula": "Rb2CeF6", "space_group": "C2/c", "share_of_atoms": 0.4, "formation_energy_eV_per_atom": -3.639, "structure_is_by_analogy": true}, {"formula": "Rb5CeF9", "space_group": "Cmc2_1", "share_of_atoms": 0.333, "formation_energy_eV_per_atom": -3.343, "structure_is_by_analogy": true}, {"formula": "NaF", "space_group": "Fm-3m", "share_of_atoms": 0.267, "formation_energy_eV_per_atom": -2.951, "structure_is_from": "the Materials Project"}], "energy_above_that_mixture_meV_per_atom": 57}, "structure": {"cell": {"a": 6.206, "c": 8.036}, "sites": [["Rb", "1a", 0, 0, 0], ["Rb", "2d", "1/3", "2/3", 0.252], ["Na", "2d", "1/3", "2/3", 0.8417], ["Ce", "1b", 0, 0, 0.5], ["F", "3e", 0.5, 0, 0], ["F", "6i", 0.1609, 0.8391, 0.6609]], "relaxed_in": "r²SCAN", "before_relaxation": {"source": "a calculated one from the Alexandria database", "space_group": "P-3m1", "cell": {"a": 6.34, "c": 8.188}, "sites": [["Rb", "1a", 0, 0, 0], ["Rb", "2d", "1/3", "2/3", 0.2487], ["Na", "2d", "1/3", "2/3", 0.8414], ["Ce", "1b", 0, 0, 0.5], ["F", "3e", 0.5, 0, 0], ["F", "6i", 0.1588, 0.8412, 0.6586]]}}, "notes_on_the_results": {"notes": ["Through its 6 F, Na shares corners with 3 Na (Na–F–Na 180°) and 3 Ce. Through its 6 F, Ce shares corners with 6 Na. That count leaves out Rb.", "No moments survive from a start with parallel spins.", "The band gap is direct, at A."]}, "run_times": {"relaxation_and_ground_state": ["The learned potential PET-MAD, first guess at the structure, which DFT may not use (15 atoms): 14 s on 4 vCPUs (Intel Xeon).", "r²SCAN single point, 2 runs (15 atoms): 15 s (144 k-points) and 17 s (36 k-points, spin-polarised) on 4 vCPUs (Intel Xeon).", "r²SCAN relaxation (15 atoms, 36 k-points, 5 steps): 16 s on 4 vCPUs (Intel Xeon).", "r²SCAN single point with band energies, 2 runs (15 atoms, 36 k-points): 17 s (bands at 46 k-points) and 25 s (bands at 37 k-points) on 4 vCPUs (Intel Xeon).", "Together these used 6.9 vCPU-minutes."]}}